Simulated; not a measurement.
{"formula": "K3AuO", "space_group": "Pm-3m", "property": "surface energy and band edges", "of": {"face": "(1 0 0)", "terminations": ["KAu, with K2O at 2.59 Å beneath it as cut", "K2O, with KAu at 2.59 Å beneath it as cut"]}, "method": {"name": "r²SCAN+rVV10 on a slab, with HSE06 for the band edges that are marked so", "program": "dft", "known_error": "In our tests on ten faces, ionisation energies were on average 0.4 eV off in HSE06 and 0.8 in r²SCAN, and up to 1.1 and 1.7 too low (MgO), and seven faces' affinities 0.3 and 0.4 eV off on average, and up to 0.9 and 1.2; the surface energy is untested."}, "notes": ["The cut breaks 14.9 K–Au (3.66 Å) and 3.7 K–O (2.59 Å) bonds per nm², for the two new faces together.", "The slab's two sides differ, so its energy and stress are their means, and any pair of numbers is in the order of the terminations.", "The slab is bare and stoichiometric. A learned potential (PET-OMat) chose its cut and starting positions, from which r²SCAN+rVV10 relaxed it, with its middle held. A reconstruction may have been missed.", "The values leave out spin–orbit coupling."], "caution": "The crystal's structure or ground state is in some doubt; see the notes after the results.", "structure": {"cell": {"a": 5.177}, "sites": [["K", "3c", 0, 0.5, 0.5], ["Au", "1a", 0, 0, 0], ["O", "1b", 0.5, 0.5, 0.5]], "relaxed_in": "r²SCAN+rVV10", "starting_structure": "a measured one from the Crystallography Open Database", "slab": {"atoms": 20, "thickness_A": 20.7, "surface_cell": {"a": 5.18, "b": 5.18, "gamma": 90.0}}}, "values": {"mean_surface_energy_J_per_m2": 0.33, "ionisation_energy_eV": [2.87, 2.65], "electron_affinity_eV": [2.23, 2.01], "ionisation_energy_hse06_eV": [3.4, 3.22], "electron_affinity_hse06_eV": [1.96, 1.77], "mean_tensile_surface_stress_averaged_over_directions_N_per_m": 0.3, "outer_atoms_move_out_from_slab_middle_A": [{"K": -0.06, "Au": -0.34}, {"K": 0.07, "O": -0.04}]}, "ground_state": {"method": "r²SCAN+rVV10", "program": "dft", "energy_above_hull_meV_per_atom": 31, "magnetic_order": "none"}, "notes_on_the_results": {"notes": ["Another cut of this face gives 0.42 J/m².", "The remaining notes are on the crystal's structure and ground state.", "Learned potentials relaxed some other structures of this formula and put them higher, and DFT didn't calculate them, so one may still be lower.", "In our tests on compounds of Rh, Ir, Pd, Pt or Au with oxygen or a halogen, so narrow a gap in r²SCAN+rVV10 was typically 45 to 65% narrower than HSE06's, which may itself be too wide."]}, "run_times": {"this_property": ["The learned potential PET-OMat, first guess at the structure, which DFT may not use (5 atoms): 11 s on 4 vCPUs (AMD EPYC).", "The learned potential PET-OMat, screening and relaxations of candidate slabs, 3 runs (at most 128 atoms): from 41 s (1 face) to 2.5 min (7 faces) on 16 vCPUs, summing to 5.4 min.", "r²SCAN+rVV10 single point, 12 runs: from 7 s (5 atoms, 252 k-points) to 57 s (30 atoms, 8 k-points, cell with vacuum) on 4 vCPUs, summing to 5.5 min.", "r²SCAN+rVV10 single point, 12 runs (cell with vacuum): from 16 s (20 atoms, 24 k-points) to 98 s (45 atoms, 55 k-points) on 16 vCPUs, summing to 8.6 min.", "r²SCAN+rVV10 relaxation in a fixed cell, 10 runs (cell with vacuum): from 12 s (15 atoms, 25 k-points, 4 steps) to 1.7 min (90 atoms, 6 k-points, 5 steps) on 16 vCPUs (AMD EPYC), summing to 7.9 min.", "r²SCAN+rVV10 single point with band energies, 5 runs (cell with vacuum): from 18 s (20 atoms, 36 k-points, bands at 17 k-points) to 3.1 min (90 atoms, 9 k-points, bands at 12 k-points) on 16 vCPUs (AMD EPYC), summing to 6.7 min.", "r²SCAN+rVV10 single point with band energies, 2 runs (5 atoms, bands at 1 k-point): 5 s (108 k-points) and 5 s (128 k-points) on 4 vCPUs (Intel Xeon).", "HSE06 single point with band energies (5 atoms, 108 k-points, bands at 1 k-point): 14 s on 16 vCPUs (AMD EPYC).", "HSE06 single point, 5 runs (cell with vacuum): from 31 s (15 atoms, 16 k-points) to 2.9 min (60 atoms, 4 k-points) on 16 vCPUs (AMD EPYC), summing to 8.0 min.", "Together these used 10 vCPU-hours.", "These runs were for 5 cuts of its faces together."]}}